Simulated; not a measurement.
{"formula": "LiAuSn", "space_group": "P6_3/mmc", "property": "Mössbauer parameters", "of": {"nucleus": "119Sn"}, "method": {"name": "r²SCAN", "program": "dft", "known_error": "In our tests its isomer shifts missed 27 measured ones by 0.12 mm/s on average, and its splittings were typically a quarter off, and too large for tin(II)."}, "notes": ["The parameters are for atoms at rest. Velocities are for the γ ray of 23.87 keV. The splitting has the sign of eQVzz, for the excited level's tabulated quadrupole moment Q of −132 mb (Stone, IAEA, INDC(NDS)-0833, 2021).", "The isomer shift is against CaSnO₃ or SnO₂, from the density at the nucleus by a straight line that is fitted to the measured shifts of 27 sites. How well it ranks similar crystals hasn't been tested.", "Spin–orbit coupling is left out, which can move the gradients at and beside Au and Sn. In our tests it moved some heavy elements' by next to nothing, and Bi's in Bi₂Se₃ by over half."], "values": {"sites": {"Sn": {"isomer_shift_mm_per_s": 2.1, "quadrupole_splitting_mm_per_s": -1.62, "Vzz_1e21_V_per_m2": 19.6, "asymmetry": 0, "Vzz_axis": "along c (towards a neighbouring Au)"}}}, "structure": {"cell": {"a": 4.714, "c": 6.021}, "sites": [["Li", "2a", 0, 0, 0], ["Au", "2c", "1/3", "2/3", 0.25], ["Sn", "2d", "1/3", "2/3", 0.75]], "relaxed_in": "r²SCAN", "starting_structure": "a measured one from the Crystallography Open Database"}, "ground_state": {"method": "r²SCAN", "program": "dft", "energy_above_hull_meV_per_atom": 0, "magnetic_order": "none"}, "notes_on_the_results": {"notes": ["By Löwdin's projections, Sn's valence shell holds 1.63 s and 3.15 p electrons, of which the p orbital along the axis of Vzz holds 0.89 electrons, and the two across it 1.13 each on average. These counts move charge from anions to cations, so they compare only between sites with like neighbours, and to about 0.03 electron. In our tests such counts followed large changes of a gradient, but not always those of about 10%. In a few test crystals an s electron was worth about +3.6 mm/s of shift, and a p electron −0.4."]}, "run_times": {"this_property": ["r²SCAN single point with electric field gradients, 2 runs (6 atoms): 14 s (2,156 k-points) and 22 s (4,046 k-points) on 4 vCPUs (AMD EPYC).", "r²SCAN single point (6 atoms, 968 k-points): 13 s on 4 vCPUs (AMD EPYC).", "Together these used 3.3 vCPU-minutes."]}}